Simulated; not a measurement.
{"formula": "SrCaTi2O6", "space_group": "Pmc2_1", "property": "second-order optical susceptibility", "method": {"name": "r²SCAN perturbation theory to third order, for the electrons at low frequency with the ions held", "program": "The DFT code, with our own scripts for the figures over directions", "known_error": "In our tests on 17 crystals with gaps over 1.5 eV in r²SCAN, a main entry was typically 15% from the one measured with infrared light and at worst 3 times it, in NaNO₂, and small entries were far rougher."}, "notes": ["The response has local fields but no excitons, and keeps r²SCAN's own gap, which is about 2.8 eV on its k-mesh, though a mesh can miss the band edges.", "d is half of χ⁽²⁾, in Voigt's notation with x, y and z along a, b and c. Symmetry, and Kleinman's at low frequency, gives the entries that aren't listed, and all change sign in the inverted crystal.", "A powder's d is Kurtz and Perry's root mean square over orientations, which ignores phase matching. The largest d is a size, without its sign.", "The remaining notes are on the crystal's structure and ground state.", "The gap in r²SCAN is typically 20 to 30% too narrow, by our tests."], "structure": {"cell": {"a": 7.712, "b": 5.474, "c": 5.499}, "sites": [["Sr", "2a", 0, 0.2512, 0], ["Ca", "2b", 0.5, 0.2449, 0.0496], ["Ti", "4c", 0.255, 0.2541, 0.5239], ["O", "2a", 0, 0.2049, 0.5101], ["O", "2b", 0.5, 0.3168, 0.4894], ["O", "4c", 0.2286, 0.4738, 0.2286], ["O", "4c", 0.287, 0.0289, 0.783]], "relaxed_in": "r²SCAN", "starting_structure": "a calculated one from the Alexandria database"}, "values": {"powder_d_pm_per_V": 9.79, "largest_d_with_pump_and_harmonic_polarised_alike_pm_per_V": 14.9, "light_polarised_for_that_d": "along c", "d_pm_per_V": {"d33": -14.9, "d31": -6.06, "d32": -5.78}, "refractive_indices_for_light_polarised": {"along a": 2.35, "along b": 2.341, "along c": 2.308}, "miller_ratio_pm_per_V": 0.112}, "ground_state": {"method": "r²SCAN", "program": "dft", "energy_above_hull_meV_per_atom": 13, "magnetic_order": "none"}, "notes_on_the_results": {"notes": ["Miller's ratio is the powder's d over the cube of the mean linear susceptibility. The run bounds its own numerical error at 0.01 pm/V in an entry of d."]}, "run_times": {"this_property": ["r²SCAN DFPT Raman tensors and χ⁽²⁾ with their ground state (20 atoms, 75 k-points, further k-points of its own for the field's response): 3.5 min on 16 vCPUs (Intel Xeon)."]}}